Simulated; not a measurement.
{"formula": "Lu2CBr2", "space_group": "R-3m", "property": "refractive index and optical absorption", "method": {"name": "r²SCAN+rVV10 by independent particles, moved to HSE06's gap, without excitons, local fields, phonons or spin–orbit coupling", "program": "dft", "known_error": "In our tests on 54 crystals with direct gaps over 1.2 eV, it missed the refractive index measured below the gap by 3% on average, while Abbe numbers were about a quarter too high, and absorption near the edge was often only half the measured."}, "notes": ["Local fields would lower the index and the absorption most for light polarised perpendicular to its layers. In our tests on four layered semiconductors, that index less the one within the layers was 0.2 to 0.6 too high, so a large birefringence may be half the real one, and a small one many times too small or of the wrong sign.", "The onsets share the error of HSE06's gap. In our tests on 150 semiconductors to which it gave 1 to 4 eV, HSE06 missed the measured gap by 0.3 eV on average, and was up to about 1 eV too narrow in ionic ones.", "Coordinates of k are in the reciprocal axes of the conventional cell.", "The remaining notes are on the crystal's structure and ground state.", "The gap in r²SCAN+rVV10 is typically 20 to 30% too narrow, by our tests."], "caution": "Some of these results are doubtful; see the notes after them.", "structure": {"cell": {"a": 3.638, "c": 28.703}, "sites": [["Lu", "6c", 0, 0, 0.3778], ["C", "3a", 0, 0, 0], ["Br", "6c", 0, 0, 0.2229]], "relaxed_in": "r²SCAN+rVV10", "starting_structure": "a calculated one, made by putting other elements into a structure from the Materials Project or the Crystallography Open Database and relaxing it with the learned potential PET-OMat"}, "values": {"refractive_index_at_long_wavelengths": 2.61, "electronic_permittivity": 6.83, "refractive_index_at_589_nm": 2.82, "refractive_index_at_589_nm_by_polarisation": {"across c": 2.95, "along c": 2.69}, "birefringence_at_long_wavelengths": 0.283, "birefringence_at_589_nm": 0.259, "abbe_number": null, "onset_of_direct_absorption_at_1_per_μm_eV": 1.82, "onset_above_band_gap_eV": 0.22, "onset_of_direct_absorption_at_10_per_μm_eV": 1.86, "direct_absorption_at_589_nm_per_μm": 19, "efficiency_of_an_ideal_solar_cell_0.5_μm_thick_by_direct_absorption_percent": 22.8}, "ground_state": {"method": "r²SCAN+rVV10", "program": "dft", "energy_above_hull_meV_per_atom": 0, "magnetic_order": "none"}, "notes_on_the_results": {"notes": ["Every transition is moved up by 0.51 eV, which makes the least direct gap 1.82 eV, as in HSE06. The band gap in HSE06 is 1.60 eV, and without phonons nothing is absorbed between the two.", "The transition across r²SCAN+rVV10's least direct gap, at the zone-boundary point k = (0.5, 0, 0.5), is allowed: its Kane energy 2|p|²/m is 1.47 eV, as a mean over polarisations (2.2 across c and 0.00 along c).", "Some polarisation reaches 1 per μm at 1.82 eV, and at 2.17 eV all of them do, a spread of 0.35 eV. By axis, it is first reached at 1.82 eV across c and 2.17 eV along c.", "Up to 9 eV, the mean ε₂, smoothed by 0.1 eV, has peaks of 5.4 at 2.0 eV, 4.1 at 3.5 eV and 8.6 at 8.0 eV.", "Light of 589 nm lies above the direct gap, so the index there is the real part of a complex one, which we haven't tested and which can change fast with the wavelength. The mean index doesn't rise from 656 nm to 486, where it is 3.63 and 2.47, so it has no Abbe number.", "Sunlight (AM1.5G) offers 25.3 mA/cm² above the band gap of 1.60 eV, of which a film 500 nm thick on a mirror, with no reflection at its front, absorbs 19.0 by direct transitions. With only the radiative loss of a perfect absorber with that gap, a film's efficiency would be 22.8%.", "Spin–orbit coupling, which is left out, narrows the band gap by 0.05 eV, and may move the onsets by as much."]}, "run_times": {"this_property": ["HSE06 single point with band energies (5 atoms, 169 k-points, bands at 4 k-points): 28 s on 16 vCPUs (Intel Xeon).", "r²SCAN+rVV10 single point with independent-particle optics (5 atoms, 169 k-points, 66 bands, k·p interpolation between the k-points): 38 s on 4 vCPUs (Intel Xeon).", "r²SCAN+rVV10 single point with independent-particle optics (5 atoms, 169 k-points, 1 k-point for the optics, 18 empty bands): 19 s on 4 vCPUs (Intel Xeon).", "Together these used 11 vCPU-minutes."]}}